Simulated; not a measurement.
{"formula": "Mg3Bi2", "space_group": "P-3m1", "property": "core-level shift in X-ray photoemission", "of": {"line": "Bi 4f", "reference": "bismuth, in space group 166"}, "method": {"name": "r²SCAN without spin–orbit coupling, with a core electron taken out of one atom in a supercell of 45 atoms, and the valence electrons relaxed (ΔSCF). Our own script subtracts the reference crystal's result", "program": "VASP 6.6.1, with our DFT code and pydefect 0.10.1 for a charged supercell's images", "known_error": "In our tests on 31 lines of mostly covalent crystals with a gap and no oxygen or halogen, it missed the measured shifts by 0.3 eV on average, usually too high, and by about 0.9 in diamond, AlN and ZnS, while in ionic oxides most shifts were about 1 eV too high."}, "notes": ["The hole leaves the supercell charged. The screening part includes a correction of +0.13 eV for its periodic images, with the electrons' permittivity of 14.0 to 16.7 that our DFT code gives in r²SCAN.", "Counted from the valence band's top, as the known error's measurements of such crystals are too, a shift tells as much of that top as of the atom's charge. Counted from the Fermi level, as most spectra are, the line would lie higher by up to that top's real distance from the conduction band. The top is r²SCAN's, whose error differs between kinds of state, so a small shift between two crystals with unlike tops may be the functional's.", "If the valence band's top is mainly of the p states of Bi, spin–orbit coupling would raise it, and the shift with it, by tenths of an eV.", "A positive shift is a higher binding energy than the reference's. The initial-state part is from the level's depth in the ground state, and the screening part is positive where the hole is screened less well than in the reference. Satellites, vibrations and surfaces are left out.", "The level's depth is from the crystal's own cell, and the screening part from two runs of the supercell with the same settings, with the hole and without. There the hole's atom is a species of its own, and the others may have softer PAW files.", "The reference was calculated at its measured structure.", "The remaining notes are on the crystal's structure and ground state.", "Without spin–orbit coupling, the gap in r²SCAN+rVV10 of a compound of Pb, Bi or Po can be far wider than the real one, as it is in PbTe and Bi₂Te₃.", "With spin–orbit coupling a gap in r²SCAN+rVV10 is usually too narrow, so it needn't be nearer the real one than the gap without."], "caution": "Some of these results are doubtful; see the notes after them.", "values": {"binding_energy_from_the_valence_band_top_eV": 156.49, "binding_energy_shift_eV": -0.51, "initial_state_part_eV": -0.68, "screening_part_eV": 0.17, "counted_from": "the valence band's top", "reference_counted_from": "the Fermi level"}, "structure": {"cell": {"a": 4.647, "c": 7.373}, "sites": [["Mg", "1a", 0, 0, 0], ["Mg", "2d", "1/3", "2/3", 0.3711], ["Bi", "2d", "1/3", "2/3", 0.7773]], "relaxed_in": "r²SCAN+rVV10", "starting_structure": "a calculated one from the Materials Project"}, "ground_state": {"method": "r²SCAN+rVV10", "program": "our DFT code", "energy_above_hull_meV_per_atom": 0, "magnetic_order": "none"}, "notes_on_the_results": {"notes": ["In the supercell of the reference, bismuth, the hole raises the Fermi level by 0.3 eV, so these energies may all be too low by up to that much."]}, "run_times": {"this_property": ["Our DFT code, r²SCAN DFPT permittivity and Born charges with their ground state (5 atoms, 288 k-points, 5,376-point non-uniform k-mesh for the field's response in a reduced basis): 7.0 min on 32 vCPUs (Intel Xeon).", "pydefect, image-charge correction: 2 s on 4 vCPUs (AMD EPYC).", "Its runs, timed or not, include those on its reference."]}}